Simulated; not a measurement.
{"property": "core-level binding energies and their shifts (XPS)", "surface": "bare monoclinic ZrO₂(-111)", "species": "HI (hydrogen iodide), after a reaction on the surface. It is split into I (bonded to the surface's Zr) and H (bonded to the surface's O). Within the adsorbate 1 I–H bond opened.", "structure_from": "r²SCAN+rVV10 in our DFT code relaxed it, after a search with a learned potential. That search was for the whole adsorbate and met this product on the way, so other products may lie lower, and the barrier to it wasn't calculated. In that functional it lies at -2.22 eV from the clean slab and the free adsorbate.", "series": ["Core levels of the products of the adsorption of the hydrogen halides on bare monoclinic ZrO₂(-111), changing the halogen", "Core levels of the products of the adsorption of HI on bare oxides, changing the oxide"], "slab": "The slab was cut from the bulk crystal, with 3 trilayers, of which the lowest is held. Its back is bare and relaxed. Here its cell has 72 O, 36 Zr, I and H in all, on 1.33 nm², which makes 0.75 of the added species per nm².", "definition": "A binding energy is the energy that takes one electron out of that atom's core shell, with the other electrons relaxed and the nuclei held, as in the main line of an X-ray photoelectron spectrum (XPS). It counts from the clean face's vacuum level, with the substrate's own lines held where they are on the clean face, as spectra are aligned in practice. A measured spectrum counts from the sample's Fermi level, and so lies several eV lower, so it's the distances between the lines here, the substrate's included, that compare with one. A shift is this line less the other, so that a positive one is a higher binding energy. Its initial-state part is the change in the depth of the shell's Kohn–Sham level without a hole, and its final-state part is the rest, which is negative where the hole is better screened. Satellites, multiplets and vibrations are left out.", "method": "Plane-wave PAW DFT in VASP 6.6.1, in r²SCAN, HSE06 and PBEsol, all on that one structure, with a cutoff of 450 eV, real-space projectors, Gaussian smearing of 0.05 eV, the Γ point, and the Coulomb kernel cut off across the vacuum. The PAW files are O, Zr_sv, I and H. Each energy is the difference of two self-consistent total energies, with and without the hole (ΔSCF). The hole is spherical and has no spin, and the rest of the core is frozen. The runs have no spin. The electron leaves the slab. Our own classical correction turns the thin slab, with a hole in every cell, into a thick solid with one hole. It treats the hole as a charge in a layered dielectric (after Komsa and Pasquarello, Phys. Rev. Lett. 110, 095505, 2013), whose permittivity is the slab's own answer to a field in r²SCAN. With a hole the bands' fillings are held, with few or no empty bands, so VASP's warnings of too few bands and of their order are expected. The energy is minimised until a step gains under 3 meV, or for at most 16 steps (twice, if those still gain over 30), in PBEsol from the ground state's orbitals, and then in each other functional from the last one's. That aims at the state which grows out of the ground state, though where the hole pulls an empty level down, electrons can drift into it. Charges are Bader's, from critic2, and count the hole's own. They're only a rough guide to a shift, since a hole makes its atom's basin swell, and the border between two atoms of one element moves easily. So a species' gain of Bader electrons overstates what the hole draws from the slab, most of all where its atom is bonded to the surface. A bond here is a distance within about 0.4 Å of the sum of two covalent radii.", "scale": "The calculation gives only differences, so each functional is made to match one measured line of each element, which no shift depends on: I 3d5/2 at 627.56 eV in HI gas (as given by Beach, 1985); Zr 3d5/2 at 178.8 eV from the Fermi level in zirconium (as given by the X-Ray Data Booklet), with HSE06 made to match r²SCAN on ZrCl4 gas instead; O 1s at 539.9 eV in H2O gas (as given by Ozaki et al., 2016). ", "known_errors": "Our lab check was on OH, water and small molecules on oxides, half of them on TiO₂. r²SCAN missed 14 measured shifts between two lines of one element in one sample by 0.30 eV on average, or 11% of their mean size (HSE06 by 0.31 eV and PBEsol by 0.29 eV), and by 1.1 at most, and had the right sign in 14 of the 14 of 0.2 eV or more. It missed 4 distances between lines of unlike elements by 0.34 eV on average, or 0.16% (HSE06 by 0.26 eV and PBEsol by 0.53 eV), and by 0.5 at most. That met our own marks. It had no case like this one, with such a species on this sort of substrate, so these values' errors may be larger. A transition metal's own line in a compound is less sure: r²SCAN missed 6 measured shifts of Ti, Cr, Fe and Co between gases by 0.45 eV on average, or 18% (HSE06 by 0.30 eV). The scale of Zr is set in a metallic crystal, and carries over to other materials less well. On such scales r²SCAN's binding energies of gases were off from measurements by -0.1 to +0.1 eV for Sn, -1.2 to -0.3 eV for Ti, -1.1 to -0.3 eV for Cr, +0.3 to +0.4 eV for Fe and +0.2 to +0.9 eV for Co (at most 0.3%), and no other element was tested. A distance between such a line and another element's has that error too, and shifts between like compounds should be surer. On the molecules by which we chose the PAW files, r²SCAN's shifts differed on average from those of all-electron PySCF, whose whole core relaxes, by 0.05 eV for I (1%; 3 molecules; 0.32 eV in the final-state part alone), 0.05 eV for Zr (2%; 4 molecules; 0.05 eV in the final-state part alone) and 0.03 eV for O (2%; 8 molecules; 0.05 eV in the final-state part alone). In tests on a few insulators and semiconductors, a line moved by 0.03 eV on average and 0.16 at most with the holes twice as far apart, at the same coverage (21 holes, in PBEsol); by 0.03 eV on average and 0.10 at most with a thicker slab (9 holes, in PBEsol); by 0.01 eV on average and 0.08 at most with a finer k-mesh (15 holes, in PBEsol); by 0.03 eV on average and 0.13 at most with a cutoff of 600 eV and exact projectors (9 holes, in r²SCAN). Between our thin slabs of one compound, the distance of the substrate's own lines from each other varies by up to about 0.4 eV (0.7 in SrTiO₃). No shift of a surface species from a free molecule was checked against measurements, and such a one also has the error of the face's vacuum level. The lines are for this coverage, and include the field of the species in the other cells. In three PBEsol tests outside metals, a quarter of the coverage moved a line by 0.14 to 0.37 eV, or 14 to 27% of the species' change to the vacuum level. A line also depends on its structure: bonds 0.02 Å shorter moved one molecule's Hf 4f by 0.22 eV.", "substrate": {"about": "Its own lines are of a hole on one atom near the clean slab's middle, which is only 4 Å under its outermost atoms, moved by their initial-state shifts to the mean of that element's atoms there.", "binding_energy_eV": {"Zr 3d5/2": {"r²SCAN": 186.73, "HSE06": 186.76, "PBEsol": 186.43}, "O 1s": {"r²SCAN": 535.15, "HSE06": 535.18, "PBEsol": 535.34}}, "standard_deviation_of_those_atoms'_levels_in_r²SCAN_eV": {"Zr": 0.09, "O": 0.29}, "electronic_permittivity_in_the_slab's_middle_in_r²SCAN": 4.9, "change_of_the_vacuum_level_from_the_clean_face's_in_r²SCAN_eV": 0.3}, "lines": [{"line": "I 3d5/2", "atom": "I1", "which_is": "I, bonded to Zr of the surface", "atoms_like_it_with_itself": 1, "bond_lengths_ang": {"surface Zr": [3.0]}, "hydrogen_bonds": ["accepted from O, 2.89 Å from the H"], "height_over_the_clean_face's_outermost_heavy_atom_ang": 1.4, "binding_energy_eV": {"r²SCAN": 624.0, "HSE06": 624.04, "PBEsol": 624.11}, "shifts": [{"from": "free HI's I bonded to H", "eV": {"r²SCAN": -3.56, "HSE06": -3.52, "PBEsol": -3.45}, "initial-state_part_in_r²SCAN_eV": -1.27, "final-state_part_in_r²SCAN_eV": -2.29}], "in_r²SCAN": {"bader_charge_without_and_with_the_hole_e": [-0.66, 0.07], "species'_gain_of_bader_electrons_with_the_hole": 0.27, "correction_for_the_hole's_images_already_included_eV": 2.46}}, {"line": "Zr 3d5/2", "atom": "Zr2", "which_is": "surface Zr bonded to 6 O, and to I of the species", "atoms_like_it_with_itself": 1, "bond_lengths_ang": {"O": [2.06, 2.14, 2.14, 2.17, 2.23, 2.23], "species I": [3.0]}, "height_over_the_clean_face's_outermost_heavy_atom_ang": -1.3, "binding_energy_eV": {"r²SCAN": 186.68, "HSE06": 186.7, "PBEsol": 186.37}, "shifts": [{"from": "the substrate's own line", "eV": {"r²SCAN": -0.05, "HSE06": -0.06, "PBEsol": -0.05}, "initial-state_part_in_r²SCAN_eV": 0.03, "final-state_part_in_r²SCAN_eV": -0.08}], "in_r²SCAN": {"bader_charge_without_and_with_the_hole_e": [2.59, 2.57], "correction_for_the_hole's_images_already_included_eV": 2.2}}, {"line": "O 1s", "atom": "O3", "which_is": "surface O bonded to H and 2 Zr", "atoms_like_it_with_itself": 1, "bond_lengths_ang": {"H": [0.97], "Zr": [2.17, 2.19]}, "hydrogen_bonds": ["donated to I, 2.89 Å from the H"], "height_over_the_clean_face's_outermost_heavy_atom_ang": 0.1, "binding_energy_eV": {"r²SCAN": 536.53, "HSE06": 536.55, "PBEsol": 536.56}, "shifts": [{"from": "the substrate's own line", "eV": {"r²SCAN": 1.38, "HSE06": 1.37, "PBEsol": 1.22}, "initial-state_part_in_r²SCAN_eV": 0.33, "final-state_part_in_r²SCAN_eV": 1.05}], "in_r²SCAN": {"bader_charge_without_and_with_the_hole_e": [-1.32, -0.84], "correction_for_the_hole's_images_already_included_eV": 2.28}}], "agreement_of_the_functionals": {"shifts_whose_sign_they_agree_on": 2, "shifts_whose_sign_they_disagree_on": 0, "other_shifts_within_0.1_eV_of_zero_in_one_or_more": 1, "their_mean_span": "0.09 eV, or 5% of the shifts' mean size"}, "clean_face's_top_atoms'_binding_energies_in_r²SCAN_eV": ["O bonded to 2 Zr, 0.0 Å deep: 534.21", "Zr bonded to 6 O, 1.4 Å deep: 186.75", "O bonded to 3 Zr, 0.4 Å deep: 534.88", "Zr bonded to 7 O, 1.4 Å deep: 186.50", "O bonded to 4 Zr, 2.1 Å deep: 535.05", "O bonded to 3 Zr, 0.9 Å deep: 534.73", "O bonded to 3 Zr, 2.5 Å deep: 534.99"], "structure": {"about": "In Å, with z along the outward normal. The atoms with lines are numbered, and the rest of the species and the slab's nearest atoms follow.", "cell_ang": [[11.97, 0.0, 0.0], [-4.981, 11.115, 0.0], [0.0, 0.0, 21.0]], "atoms": ["I1 0.00 0.00 0.00", "Zr2 -0.30 -1.13 -2.76", "O3 -1.33 3.10 -1.36", "H -1.38 2.46 -0.64", "O -2.26 -1.65 -2.42", "O 0.91 0.43 -3.57", "O 0.08 -3.15 -3.37", "Zr -2.95 4.07 -2.41", "O 1.72 -1.65 -2.17", "Zr -0.15 2.26 -2.99", "O -0.71 -1.24 -4.96", "O -1.53 0.73 -2.89", "O -1.90 3.35 -3.92", "O -1.55 5.67 -2.33", "O -4.07 2.20 -1.97", "O 0.77 4.24 -3.41", "O 1.66 2.28 -1.96", "Zr 0.42 -3.08 -5.47", "Zr -3.49 0.09 -2.64", "Zr 0.60 0.35 -5.74", "Zr 2.78 0.32 -2.27", "Zr 2.18 -3.63 -2.61", "O 1.73 -1.50 -5.65"]}, "run_times": ["the ground state of a slab in VASP, in PBEsol and then r²SCAN and then HSE06, with its answer to a field (110 atoms): 2,511 s on 16 vCPUs (Intel Xeon).", "a core hole of a slab in VASP, in PBEsol and then r²SCAN and then HSE06, 3 runs (110 atoms): 1,462 to 1,558 s each on 16 vCPUs (Intel Xeon)."]}